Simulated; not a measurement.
{"formula": "BiRhS", "space_group": "P2_13", "property": "point defect", "of": {"defect": "Br on S's site"}, "method": {"name": "HSE06 supercell at one k-point, with the atoms held where r²SCAN left them after a search in PBEsol, and corrected for its size", "program": "VASP 6.6.1, with our DFT code for the band gap and the permittivities, our DFT code for the step to the valence-band top, and pydefect 0.10.1 for the correction", "known_error": "Twenty donors' levels were 0.13 eV from measured ones on average, but the eight deeper than 0.1 eV were 0.3 off and the worst 1.2. Any check of this hybrid's levels against measurement, here or in the notes, used r²SCAN's step from the supercell's highest filled level to the valence-band top. None was repeated with the hybrid's own step, which is used here. That step is calculated in our DFT code, and is taken to be the same in VASP."}, "notes": ["Charges from +1 to −1 were calculated, in a supercell of 48 atoms whose images lie 10.7 Å apart. There, at one mean-value k-point, away from Γ, VASP relaxed eight defect structures with PBEsol, and then, with r²SCAN, the best at each charge that the defect held. A relaxation stops, often at its first step in the second functional, once it is predicted to gain under 4 meV more in the first or 8 meV in the second, and that gain is counted. One that runs out of steps may have up to 50 meV left. The size correction (after Kumagai and Oba) uses a static permittivity of 32.", "Only the nearest neighbours are listed, so longer bonds may be left out.", "A shallow level's depth isn't the hybrid's own, since the model takes its mass and permittivity from the study in r²SCAN.", "The remaining notes are on the crystal's structure and ground state.", "Without spin–orbit coupling, the gap in r²SCAN of a compound of Pb, Bi or Po can be far wider than the real one, as it is in PbTe and Bi₂Te₃.", "With spin–orbit coupling a gap in r²SCAN is usually too narrow, so it needn't be nearer the real one than the gap without."], "caution": "Some of these results are doubtful; see the notes after them.", "structure": {"cell": {"a": 6.183}, "sites": [["Bi", "4a", 0.3723, 0.3723, 0.3723], ["Rh", "4a", 0.0205, 0.0205, 0.0205], ["S", "4a", 0.6185, 0.6185, 0.6185]], "relaxed_in": "r²SCAN", "starting_structure": "a calculated one from the Materials Project"}, "values": {"host_band_gap_eV": 0.94, "stable_charges": null, "transition_levels": [{"charges": "+1/0", "above_valence_band_eV": 0.94, "below_conduction_band_eV": 0.0, "kind": "shallow donor"}]}, "ground_state": {"method": "r²SCAN", "program": "our DFT code", "energy_above_hull_meV_per_atom": 0, "magnetic_order": "none"}, "notes_on_the_results": {"notes": ["VASP then ran HSE06 on two of the defect's structures and on the perfect cell, with the atoms held. Those are the states that were stable in r²SCAN or might become so, and the hybrid hasn't tested any other charge. The valence-band top is the perfect cell's highest level, moved by HSE06's own step from its k-point to the true top, and the gap of 0.9 eV is HSE06's by our DFT code. These values leave out spin–orbit coupling, which narrows the ground state's gap by 0.14 eV. The step from the perfect cell's highest filled level to the valence-band top is 0.35 eV, by two HSE06 runs in our DFT code on r²SCAN's structures: the perfect supercell at its one k-point, and the crystal's own cell on a k-mesh. Having only one k-point shifts that level, usually downwards through the exact exchange, and counting the step from it cancels that error.", "The level (+1/0) is shallow: no deeper state of its electron was found, and a hydrogen-like model with a calculated band mass of 0.66 free-electron masses binds it by under 0.01 eV.", "Counting from the valence-band top, the study from r²SCAN's energies, in the same gap, has (+1/0) shallow, under 0.01 eV from the conduction-band bottom by a hydrogen-like model.", "At a charge of +1, it has 3 Rh at 2.57 to 2.60 Å and 1 Bi at 2.86 Å, where S had 3 Rh at 2.47 Å and 1 Bi at 2.64 Å.", "In HSE06 some of the charge is in a band at a charge of 0, so that state is left out.", "This method can miss carriers that trap themselves on low-spin Co in its oxides, so it may miss one on Rh here, and a shallow level may in truth be deep. At a charge of −1 the extra electrons spread widely from each of the search's usual starting structures that settled in PBEsol, whose conduction band lies too low. So four distorted starting structures were relaxed again at a k-point where that band lies 0.15 eV higher. None gave a settled structure with those electrons localised in the gap. A DX centre isn't ruled out.", "These further numbers aren't settled. A state at a charge of 0 isn't counted, since some of the charge is in a band. If it is counted, then by HSE06's own states, at +1 and 0, (+1/0) lies 0.22 eV below the conduction-band bottom. The energy of so spread an electron depends on the cell. At its one k-point, the perfect crystal's lowest empty level lies 0.05 eV above the conduction-band bottom, and the electron gains up to 0.14 eV by exchange with itself.", "This study doesn't settle the stable charges, so no value is given for them."]}, "run_times": {"this_property": ["Our DFT code, HSE06 single point with band energies (12 atoms, 54 k-points, bands at 4 k-points): 71 s on 16 vCPUs (AMD EPYC).", "Our DFT code, HSE06 single point (12 atoms, 54 k-points): 29 s on 16 vCPUs (AMD EPYC).", "Our DFT code, r²SCAN single point with band energies (12 atoms, 5×5×5 k-mesh, bands at 4 k-points): 12 s on 4 vCPUs (AMD EPYC).", "Our DFT code, r²SCAN DFPT Γ-point phonons, permittivity and Born charges with their ground state (12 atoms, 5×5×5 k-mesh, further k-points of its own for the field's response): 50 s on 16 vCPUs (AMD EPYC).", "pydefect, finite-size charge corrections, 8 runs: 2 s each on 4 vCPUs, summing to 16 s.", "Our DFT code, HSE06 single point of the perfect supercell for the step to the valence-band top (48 atoms, 1 k-point): 71 s on 16 vCPUs (Intel Xeon).", "Our DFT code, HSE06 single point with band edges for the step to the valence-band top (12 atoms, 64 k-points): 2.8 min on 16 vCPUs (Intel Xeon).", "Its runs, timed or not, include those on the perfect crystal, and the semilocal search for the defect's structures."]}}